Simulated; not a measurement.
{"material": "amorphous Ge₃₅Sb₂₁Se₄₄", "nominal_atomic_percent": {"Ge": 35.0, "Sb": 21.0, "Se": 44.0}, "how_its_cells_were_made": "A learned potential (a NEP) cooled 6 melts of about 100 atoms (starting temperature 1200 K) at 0.7 K/ps, under 0.3 GPa, and another, PET-MAD, annealed them. VASP, in r²SCAN+rVV10 without spin, then relaxed each glass's atoms and volume at 0 K. The melts were cooled under a load, which was chosen to bring six trial glasses near their measured densities. So fast a quench leaves more disorder than a real glass has, and the composition may really crystallise or unmix.", "cell": "Number 2 of 6. One cell's values scatter about the glass's.", "atoms_in_the_cell": {"Ge": 36, "Sb": 22, "Se": 45}, "structure": {"method": "A learned potential's quench, last relaxed in r²SCAN+rVV10 by our DFT code.", "cubic_cell_side_angstrom": 14.33, "positions_angstrom": {"Ge": [[7.45, 0.79, 1.44], [9.08, 0.09, 7.88], [5.07, 0.22, 1.93], [9.32, 5.48, 8.39], [8.4, 9.08, 3.4], [6.22, 10.42, 2.55], [6.84, 1.52, 10.71], [13.12, 11.23, 0.18], [2.22, 10.65, 5.8], [3.3, 3.34, 10.97], [11.64, 0.02, 1.66], [6.96, 4.92, 9.26], [10.62, 13.76, 5.97], [4.14, 13.1, 10.21], [6.67, 1.11, 8.21], [9.46, 0.63, 2.84], [5.95, 7.55, 13.12], [14.22, 13.32, 6.93], [1.11, 0.76, 9.72], [3.4, 11.96, 4.04], [8.99, 8.85, 6.94], [9.17, 7.57, 14.33], [2.59, 1.21, 7.78], [1.13, 0.83, 5.79], [5.85, 3.42, 7.68], [6.63, 9.95, 13.35], [2.64, 5.84, 10.85], [3.68, 6.92, 7.42], [13.4, 0.38, 14.26], [4.5, 7.41, 11.14], [11.76, 1.58, 5.41], [11.07, 8.42, 5.75], [4.81, 6.75, 0.88], [4.12, 5.7, 5.19], [1.32, 6.5, 4.71], [11.0, 7.45, 11.35]], "Sb": [[1.47, 9.05, 13.52], [9.48, 10.97, 9.84], [0.81, 6.34, 12.77], [0.58, 2.51, 14.31], [2.37, 0.1, 3.48], [12.75, 4.1, 13.35], [11.89, 6.42, 2.57], [3.57, 3.54, 1.94], [5.27, 10.69, 9.42], [11.35, 5.76, 5.37], [13.98, 3.09, 2.78], [14.0, 3.01, 6.25], [14.3, 9.76, 11.09], [11.42, 3.72, 1.59], [12.25, 2.95, 9.24], [5.87, 7.36, 8.89], [8.72, 0.77, 12.56], [4.38, 8.42, 2.99], [13.43, 8.94, 6.93], [11.22, 2.15, 11.83], [2.96, 10.58, 1.81], [5.27, 11.97, 0.36]], "Se": [[1.73, 6.74, 8.78], [4.14, 1.7, 0.23], [8.57, 6.92, 2.21], [12.28, 10.78, 12.29], [13.71, 6.29, 6.43], [0.53, 12.83, 0.26], [3.95, 9.27, 6.7], [3.44, 3.4, 8.34], [13.1, 0.48, 3.51], [6.09, 4.22, 5.5], [9.15, 13.05, 4.24], [9.89, 13.53, 9.99], [5.75, 11.91, 4.46], [1.89, 13.25, 11.04], [12.41, 14.23, 12.19], [8.0, 2.58, 14.26], [0.29, 9.66, 4.74], [9.97, 2.36, 7.88], [6.14, 3.8, 11.28], [3.65, 9.68, 11.14], [12.36, 12.06, 6.05], [5.15, 0.21, 11.81], [9.86, 2.52, 4.23], [9.1, 7.89, 9.1], [5.84, 4.87, 1.98], [7.47, 7.92, 5.38], [10.74, 9.72, 3.81], [10.62, 5.01, 10.46], [7.93, 6.3, 12.76], [11.4, 7.12, 13.78], [4.56, 14.06, 7.91], [2.16, 4.17, 5.09], [3.13, 5.37, 14.14], [8.88, 9.91, 14.15], [8.37, 11.12, 7.5], [0.17, 5.95, 2.57], [13.39, 7.29, 10.67], [11.28, 11.98, 1.43], [0.63, 2.83, 10.73], [13.94, 9.18, 1.0], [13.3, 14.27, 8.94], [4.48, 1.55, 4.01], [7.16, 11.28, 11.25], [7.88, 13.09, 0.24], [1.46, 11.72, 7.8]]}}, "density": {"method": "The volume that VASP's r²SCAN+rVV10 gave after the learned potential's quench.", "known_error": "It was about 4% under the measured density in 32 chalcogenide glasses and films.", "g_per_cm3": 4.99}, "thermal_conductivity": {"method": "Calculated by the harmonic theory of Allen and Feldman, in r²SCAN+rVV10 without spin, by our plane-wave PAW DFT code. That relaxed the cell's atoms again at its volume, to 0.003 eV/Å, and found its force constants by perturbation theory, at 300 eV and Γ. They were interpolated to 4×4×4 wavevectors. The long-ranged forces of the Born charges are left out in this cell, where the filled and empty levels at that k-point, which may be a defect's, lie within 0.5 eV, and the levels there are smeared by 0.05 eV. A mode's diffusivity sums its couplings to the others by the heat flux, and we gave that sum's delta function a Gaussian's standard deviation of 0.38 meV, which is four spacings of the lower half of the modes. The modes have Bose–Einstein statistics, and the structure is frozen at every temperature. Anharmonicity, the long free paths of sound waves, any electrons' heat and a film's interfaces are left out.", "known_error": "It usually reads low, and it failed its check on changes. For about 35 chalcogenide glasses and films at room temperature, it gave a median of about 0.75 of the measured value, and 0.6 to 1.15 for eight in ten. Most bulk selenides read about 0.7, as did Ge₂Sb₂Te₅, the best-measured film, while one laboratory's films and two Te-rich glasses mostly read high. It followed the changes among bulk Ge–Ga–Se glasses, but among like tellurides it did worse than assuming none. Other temperatures are unchecked, and many such glasses soften or crystallise below 600 K.", "cautions": ["Some of these results are doubtful; see the notes after them."], "at_300_k_w_per_m_k": 0.187, "along_x_y_and_z_at_300_k_w_per_m_k": [0.199, 0.191, 0.17], "by_temperature_w_per_m_k": {"100 K": 0.171, "150 K": 0.18, "200 K": 0.184, "250 K": 0.186, "300 K": 0.187, "400 K": 0.188, "500 K": 0.188, "600 K": 0.189}, "notes_on_the_results": {"cautions": ["In this cell, some interpolated modes away from Γ are imaginary, and are left out.", "In this cell, halving or doubling the Gaussian changes the value at 300 K by 18%.", "In this cell, halving or doubling the Gaussian changes the value at 100 K by 20%."]}}, "run_times": ["r²SCAN+rVV10 relaxation, perturbation theory and Allen–Feldman sums in our DFT code (103 atoms): 939 s on 16 vCPUs (AMD EPYC)."]}